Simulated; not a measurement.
{"formula": "FrMgNiF6", "space_group": "Imma", "property": "relaxed structure and formation energy", "method": {"name": "r²SCAN+U (U = 2.4 eV on Ni)", "program": "dft", "known_error": "On oxides and halides with a U in our tests, it missed measured formation enthalpies by 0.03 eV per atom and volumes by 1% on average."}, "notes": ["DFT took every step of the relaxation. No distortion of lower symmetry was looked for, except any that an order of spins or orbitals brings, so the crystal may be unstable against one.", "The values with spin–orbit coupling rest on a further run, with no atom moved and the spins started along c. All the others leave it out.", "The hull is built from a list of measured and predicted phases of these elements, in the same method. Most of those were relaxed by a learned potential and then loosely by DFT, which in a few left the potential's cell as it was.", "The energies of the metals with a U, and of O₂, F₂ and Cl₂, each have a shift that is fitted to measured formation enthalpies.", "In our tests on fluorides of Cr and Co, the method favoured the metal's higher valence by about 0.2 eV per metal atom, which bears on the energy above the hull.", "A label such as F1 counts that element's sites, in the structure's order.", "Our list of phases has no other structure of this formula, so none was compared.", "Nearly all the compounds of Fr from which the hull is built are copies of like elements' compounds, so a missing competing phase is likelier than usual.", "Francium has no stable isotope, so this crystal is radioactive.", "Its gap is called direct or indirect in the zone of the magnetic cell, which is twice as large as the crystal's primitive cell and folds its bands.", "In our tests on five chlorides and bromides, the gap in r²SCAN with a U was up to 1.5 eV too narrow. We have tested no fluoride, whose gap may be several eV too narrow.", "r²SCAN+U can choose the wrong magnetic order, or give one to a crystal that really has none."], "caution": "Some of these results are doubtful; see the notes after them.", "values": {"formation_energy_eV_per_atom": -2.85, "energy_above_hull_meV_per_atom": 12, "band_gap_eV": 1.24, "gap_is_direct": true, "least_direct_gap_eV": 1.24, "density_g_per_cm3": 5.24, "volume_Å3_per_atom": 14.79, "magnetic_order": "antiferromagnetic", "kind_of_order_is_decided_in_this_method": true, "net_moment_μB_per_formula_unit": 0.0, "formation_energy_with_spin_orbit_eV_per_atom": -2.85, "band_gap_with_spin_orbit_eV": 1.23, "dimensions_of_bonding": 3, "is_polar": false, "nearest_neighbours_Å": {"Ni–F": 1.82, "Mg–F": 1.92, "Fr–F": 3.05}, "neighbours": {"Fr": "18 F (6 at 3.05 to 3.20 and 12 at 3.60 to 3.76 Å)", "Mg": "6 F (2 at 1.92 and 4 at 2.02 Å) [MgF₆ octahedron]", "Ni": "6 F (4 at 1.82 and 2 at 1.98 Å) [NiF₆ octahedron]", "F1": "2 Mg at 1.92 Å (136° apart) and 1 Fr at 3.05 Å", "F2": "2 Ni at 1.98 Å (140° apart) and 3 Fr (1 at 3.10 and 2 at 3.60 Å)", "F3": "1 Ni at 1.82 Å, 1 Mg at 2.02 Å and 1 Fr at 3.20 Å"}, "shortest_distances_of_other_pairs_Å": {"Mg–Mg": 3.56, "Mg–Ni": 3.6, "Ni–Ni": 3.72}, "lowest_mixture_of_other_formulas": [{"formula": "MgF2", "space_group": "P4_2/mnm", "share_of_atoms": 0.333, "formation_energy_eV_per_atom": -3.849, "structure_is_from": "the Materials Project"}, {"formula": "Fr2NiF6", "space_group": "Fm-3m", "share_of_atoms": 0.333, "formation_energy_eV_per_atom": -2.384, "structure_is_by_analogy": true}, {"formula": "FrNi2F6", "space_group": "Fd-3m", "share_of_atoms": 0.333, "formation_energy_eV_per_atom": -2.351, "structure_is_by_analogy": true}], "energy_above_that_mixture_meV_per_atom": 12}, "structure": {"cell": {"a": 7.111, "b": 7.449, "c": 10.049}, "sites": [["Fr", "4e", 0, 0.25, 0.625], ["Mg", "4c", 0.25, 0.25, 0.25], ["Ni", "4a", 0, 0, 0], ["F", "4e", 0, 0.25, 0.322], ["F", "4e", 0, 0.25, 0.9331], ["F", "16j", 0.1824, 0.0537, 0.1203]], "relaxed_in": "r²SCAN+U (U = 2.4 eV on Ni)", "before_relaxation": {"source": "a guess, made by putting other elements into another crystal's structure, with its cell estimated from like compounds, by learned potentials and a fit to DFT's volumes", "space_group": "Imma", "cell": {"a": 7.186, "b": 7.332, "c": 10.215}, "sites": [["Fr", "4e", 0, 0.25, 0.6222], ["Mg", "4c", 0.25, 0.25, 0.25], ["Ni", "4a", 0, 0, 0], ["F", "4e", 0, 0.25, 0.323], ["F", "4e", 0, 0.25, 0.9343], ["F", "16j", 0.1857, 0.0512, 0.1215]]}}, "notes_on_the_results": {"notes": ["Through its 6 F, Mg shares corners with 2 Mg (Mg–F–Mg 136°) and 4 Ni. Through its 6 F, Ni shares corners with 4 Mg and 2 Ni (Ni–F–Ni 140°). That count leaves out Fr.", "The formation energy is relative to bcc Fr (a calculated form, as the solid has never been made), hcp Mg, Ni's fitted energy and F₂'s fitted energy.", "The relaxed crystal is itself among the listed phases, one built by analogy with a form of CsMgNiF₆.", "Occupations of the d shells' natural orbitals, out of 1 for each spin, with U = 2.4 eV on Ni: Ni, majority 1.00 × 3, 0.99, 0.45 and minority 1.00 × 3, 0.30, 0.21.", "The electrons with a U may settle in several states, and this is the lowest that a search found in this cell."]}, "run_times": {"relaxation_and_ground_state": ["r²SCAN+U single point, 6 runs: from 38 s (18 atoms, 4×4×4 k-mesh, light settings) to 2.2 min (18 atoms, 48 k-points, spin-polarised) on 4 vCPUs (Intel Xeon), summing to 9.3 min.", "r²SCAN+U single point, 13 runs (spin-polarised): from 24 s (18 atoms, 72 k-points, light settings) to 3.6 min (36 atoms, 72 k-points) on 16 vCPUs, summing to 19 min.", "r²SCAN+U search for the lowest filling of the orbitals, 3 runs (spin-polarised, light settings): from 74 s (36 atoms, 4 k-points) to 22 min (18 atoms, 2×2×2 k-mesh) on 4 vCPUs (Intel Xeon), summing to 40 min.", "r²SCAN+U relaxation, 4 runs (spin-polarised): from 2.3 min (18 atoms, 144 k-points, 2 steps) to 6.6 min (18 atoms, 4×4×4 k-mesh, 8 steps) on 16 vCPUs (Intel Xeon), summing to 20 min.", "r²SCAN+U single point with band energies, 3 runs (36 atoms, spin-polarised): from 42 s (18 k-points, bands at 12 k-points) to 1.8 min (72 k-points, bands at 44 k-points) on 16 vCPUs (Intel Xeon), summing to 3.8 min.", "r²SCAN+U+SOC single point with band energies (36 atoms, 18 k-points, bands at 12 k-points): 12 min on 16 vCPUs (Intel Xeon).", "Together these used 18 vCPU-hours."]}}